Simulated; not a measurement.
{"formula": "Na3Y2MnO6", "space_group": "C2/m", "property": "refractive index and optical absorption", "method": {"name": "r²SCAN+U by independent particles, moved to HSE06's gap, without excitons, local fields, phonons or spin–orbit coupling", "program": "dft", "known_error": "We have no test on magnets, and in our tests on 54 other crystals with direct gaps over 1.2 eV, it missed the refractive index measured below the gap by 3% on average."}, "notes": ["The onsets share the error of HSE06's gap. In our tests on 44 magnetic insulators of 3d metals, HSE06 missed the measured gap, mostly an edge of absorption, by 0.7 eV on average, and was usually too wide.", "Coordinates of k are in the reciprocal axes of the conventional cell.", "The remaining notes are on the crystal's structure and ground state.", "In our tests on oxides, the gap in r²SCAN with a U missed measured ones by 0.5 eV on average, and was about as often too wide as too narrow.", "r²SCAN+U can choose the wrong magnetic order, or give one to a crystal that really has none."], "caution": "Some of these results are doubtful; see the notes after them.", "values": {"refractive_index_at_long_wavelengths": 1.86, "electronic_permittivity": 3.46, "refractive_index_at_589_nm": 1.91, "refractive_index_at_589_nm_by_polarisation": {"at 31° from c": 1.82, "along b": 1.91, "at 13° from a": 1.99}, "birefringence_at_long_wavelengths": 0.148, "birefringence_at_589_nm": 0.164, "abbe_number": null, "onset_of_direct_absorption_at_1_per_μm_eV": 3.93, "onset_above_band_gap_eV": 1.45, "onset_of_direct_absorption_at_10_per_μm_eV": 4.03, "direct_absorption_at_589_nm_per_μm": 0, "efficiency_of_an_ideal_solar_cell_0.5_μm_thick_by_direct_absorption_percent": 2.3}, "structure": {"cell": {"a": 5.641, "b": 9.919, "c": 5.753, "beta": 108.4}, "sites": [["Na", "2a", 0, 0, 0], ["Na", "4g", 0, 0.3399, 0], ["Y", "4h", 0, 0.1695, 0.5], ["Mn", "2d", 0, 0.5, 0.5], ["O", "4i", 0.2702, 0, 0.6928], ["O", "8j", 0.2333, 0.3389, 0.7186]], "relaxed_in": "r²SCAN+U (U = 1.7 eV on Mn)", "starting_structure": "a calculated one from the Alexandria database"}, "ground_state": {"method": "r²SCAN+U", "program": "dft", "energy_above_hull_meV_per_atom": 71, "magnetic_order": "ferromagnetic", "kind_of_order_is_decided_in_this_method": false}, "notes_on_the_results": {"notes": ["Every transition is moved up by 1.34 eV, which makes the least direct gap 2.55 eV, as in HSE06. The band gap in HSE06 is 2.48 eV, and without phonons nothing is absorbed between the two.", "The transition across r²SCAN+U's least direct gap, at a point near k = (0.47, 0, −0.49), is forbidden or nearly so: its Kane energy 2|p|²/m is under 0.01 eV. No transition at that point up to 3.0 eV higher has a mean Kane energy of 1 eV.", "Direct absorption that is under 1 per μm, but can still matter in a thick piece, begins at the least direct gap of 2.55 eV.", "Some polarisation reaches 1 per μm at 2.69 eV, but from 2.87 to 3.91 eV none does, and only at 4.01 eV do they all. The first polarisation lies at 33° from c and the last along c, 36° apart. In between, the strongest absorption falls back to 0.00 per μm, at 3.08 eV.", "Up to 10 eV, the mean ε₂, smoothed by 0.1 eV, has peaks of 1.6 at 4.2 eV, 3.3 at 6.6 eV, 3.5 at 7.6 eV and 3.4 at 9.2 eV.", "The mean index rises by 0.0469 from 656 to 486 nm, for an Abbe number of 19.4, which doesn't count, since the crystal absorbs at or near those wavelengths.", "Sunlight (AM1.5G) offers 6.5 mA/cm² above the band gap of 2.48 eV, of which a film 500 nm thick on a mirror, with no reflection at its front, absorbs 1.2 by direct transitions. With only the radiative loss of a perfect absorber with that gap, a film's efficiency would be 2.3%. That is as uncertain as the absorption near the edge.", "The shift exceeds the gap that it corrects, so the strength of the absorption near the edge is uncertain. Where that absorption is strong, the index is uncertain too, even at long wavelengths. In a magnet one shift for all transitions is crude, and those within an ion's own shell, which colour many such crystals, are missing.", "A weaker band lies below the main absorption, and the onset at 1 per μm may be either's.", "The remaining notes are on the crystal's structure and ground state.", "The magnetic order is undecided, since the lowest states are too close to rank with confidence.", "The gap depends on the order: in r²SCAN+U and on the same k-points, another state, with opposed spins and no net moment, has a gap that is 0.17 eV wider."]}, "run_times": {"this_property": ["HSE06 single point with band energies (12 atoms, 60 k-points, bands at 7 k-points, spin-polarised): 47 s on 16 vCPUs (Intel Xeon).", "r²SCAN+U single point with independent-particle optics (12 atoms, 294 k-points, 102 bands, k·p interpolation between the k-points, spin-polarised): 47 s on 16 vCPUs (Intel Xeon).", "r²SCAN+U single point with independent-particle optics (12 atoms, 294 k-points, 1 k-point for the optics, 31 empty bands, spin-polarised): 30 s on 16 vCPUs (Intel Xeon).", "Together these used 33 vCPU-minutes."]}}